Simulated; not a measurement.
{"formula": "IrPd2Ga2", "space_group": "Cmmm", "property": "electric field gradients and quadrupole couplings", "method": {"name": "r²SCAN", "program": "our DFT code", "known_error": "These runs use's own PAW data, which differ from the ground state's."}, "notes": ["The gradients are for atoms at rest. Vzz is the tensor's principal value of largest size. A coupling is the size of eQVzz/h, for the isotope's tabulated quadrupole moment Q (Stone, IAEA, INDC(NDS)-0833, 2021).", "Spin–orbit coupling is left out, which can move the gradients at and beside Ir. In our tests it moved some heavy elements' by next to nothing, and Bi's in Bi₂Se₃ by over half."], "caution": "Some of these results are doubtful; see the notes after them.", "structure": {"cell": {"a": 2.966, "b": 16.825, "c": 2.953}, "sites": [["Ir", "2a", 0, 0, 0], ["Pd", "4i", 0, 0.1803, 0], ["Ga", "4j", 0, 0.4058, 0.5]], "relaxed_in": "r²SCAN", "starting_structure": "a calculated one from the Alexandria database"}, "values": {"sites": {"Ir": {"Vzz_1e21_V_per_m2": 4.55, "asymmetry": 0.51, "Vzz_axis": "along b", "isotope": "191Ir", "quadrupole_coupling_size_MHz": 89.8, "highest_NQR_line_MHz": 46.8}, "Pd": {"Vzz_1e21_V_per_m2": 2.6, "asymmetry": 0.36, "isotope": "105Pd", "quadrupole_coupling_size_MHz": 41.5, "highest_NQR_line_MHz": 12.2}, "Ga": {"Vzz_1e21_V_per_m2": -0.81, "asymmetry": 0.16, "isotope": "69Ga", "quadrupole_coupling_size_MHz": 3.35, "highest_NQR_line_MHz": 1.68}}}, "ground_state": {"method": "r²SCAN", "program": "our DFT code", "energy_above_hull_meV_per_atom": 83, "magnetic_order": "none"}, "notes_on_the_results": {"notes": ["By Löwdin's projections in our DFT code, Ir's d orbitals hold 8.14 electrons, and dxy + dx²−y² − (dxz + dyz)/2 − dz² is −0.09, with z along the axis of Vzz. These counts move charge from anions to cations, so they compare only between sites with like neighbours, and to about 0.03 electron. A positive imbalance makes Vzz more positive, but uneven p orbitals, which aren't counted, often outweigh it.", "The gradient at Pd is what is left of large parts that cancel. In our repeats of gradients over 0.3 × 10²¹ V/m² that passed our other checks, our DFT code's and VASP's sizes differed by over a quarter at 3 of 36 sites of Pd.", "The gradient at Ir is less sure than the known error says.", "At Pd and Ga, a coarser mesh of k-points may change the gradient by up to a quarter, or by 0.04 × 10²¹ V/m² where it is small."]}, "run_times": {"this_property": ["Our DFT code, r²SCAN single point with electric field gradients (5 atoms, 5,400 k-points): 70 s on 4 vCPUs (Intel Xeon).", "Our DFT code, r²SCAN single point with electric field gradients on a coarser k-mesh as a check (5 atoms, 2,700 k-points): 48 s on 4 vCPUs (Intel Xeon).", "Our DFT code, r²SCAN single point (5 atoms, 1,152 k-points): 40 s on 4 vCPUs (Intel Xeon).", "Together these used 11 vCPU-minutes."]}}